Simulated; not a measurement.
{"formula": "ScTi2Rh3", "space_group": "P4/mmm", "property": "optical response and colour of a metal", "method": {"name": "r²SCAN", "program": "dft", "known_error": "In our tests on 21 metals, its reflectance near 633 nm missed the measured one by 4 percentage points in the median, but by 19 to 28 in copper, TiN and AuAl₂, and in an earlier test by 38 in VN."}, "notes": ["The spectrum is that of independent particles, without local fields or spin–orbit coupling. The free electrons' damping isn't calculated, but taken as 0.1 eV. The transitions between bands are smeared by 0.1 eV, and their lifetimes, which would smooth peaks and dips, are left out.", "A reflectance is a flat surface's at normal incidence, and the colour is that of its mirror reflection in daylight. They and ε are means over polarisations. The film is free-standing and has that mean ε, and the sunlight is AM1.5G. The sphere is far smaller than the wavelength, and a value for a range is a mean over photon energy. The dip is the lowest clear local minimum from 390 to 750 nm, and its place is only rough.", "The lowest plasmon is taken as the first energy at which ε₁ rises through zero with an ε₂ under 2, or under 5 if that zero is sharp. The strongest peak of energy loss can lie far higher. Over 8 eV ε₁ often grazes zero, so the plasmon can be many eV wide, and another zero could have counted. Its energy hasn't been tested against measurement."], "structure": {"cell": {"a": 3.038, "c": 10.027}, "sites": [["Sc", "1a", 0, 0, 0], ["Ti", "2g", 0, 0, 0.3381], ["Rh", "1d", 0.5, 0.5, 0.5], ["Rh", "2h", 0.5, 0.5, 0.1882]], "relaxed_in": "r²SCAN", "starting_structure": "a calculated one from the Alexandria database"}, "values": {"unscreened_plasma_energy_of_free_electrons_eV": 4.22, "least_unscreened_plasma_energy_over_polarisations_eV": 3.88, "polarisation_of_plasmon_and_onset": "along c", "lowest_plasmon_eV": 11.56, "interband_onset_eV": null, "reflectance_percent": {"450 nm": 45, "550 nm": 44, "633 nm": 50, "650 nm": 51}, "permittivity_at_633_nm": {"ε1": 1.5, "ε2": 17}, "dip_in_reflectance": {"wavelength_nm": 520, "reflectance_percent": 42}, "interband_ε2": {"0.5 eV": 70, "0.75 eV": 35, "1 eV": 27, "1.25 eV": 28, "1.5 eV": 23, "2 eV": 17, "3 eV": 18, "5 eV": 13}, "colour_CIELAB": {"L*": 73, "a*": 5, "b*": 1, "C*": 5}, "sunlight_absorbed_by_an_opaque_piece_percent": 44, "daylight_through_a_10_nm_film_percent": 29, "width_of_hyperbolic_range_eV": 0.0, "absorption_of_a_small_sphere_in_water_um2_per_um3": {"400 to 700 nm": 12, "700 to 1350 nm": 5.9}, "mean_interband_ε2_from_800_to_2500_nm": 32}, "ground_state": {"method": "r²SCAN", "program": "dft", "energy_above_hull_meV_per_atom": 21, "magnetic_order": "none"}, "notes_on_the_results": {"notes": ["The free electrons' plasma energy is 4.22 eV (3.9 across c and 4.8 along c). The plasmon is given for light polarised along c, where the crystal conducts best. That polarisation's ε₁ first rises through zero at 1.58 eV, but with an ε₂ of 17 that is too damped to count as a plasmon. The lowest zero that is sharp, or has little loss, is the plasmon at 11.56 eV.", "Up to 8 eV, the mean ε₂ of the transitions between bands has a local peak of 24 at 3.8 eV. For light polarised along c, the ε₂ of the transitions between bands is already over 1 at 0.3 eV, the lowest energy that is looked at, so no onset is given. A clear window, in which it stays under 1 just above the plasmon, is looked for only where the plasmon lies under 5 eV.", "At 633 nm, depending on the polarisation, it reflects 49% across c and 52% along c, a contrast of 3 points.", "Between 0.5 and 5 eV, a small sphere of it in water absorbs with its most prominent peak at 2.20 eV, where its cross-section for each volume is 13 μm² per μm³ and ε is 0.91 + 12i for the polarisation that absorbs most. By 5 eV that cross-section has risen further, to 41. The sphere's plasmon needs ε₁ near −3.5 and a small ε₂.", "From 1.58 eV to 1.80 eV, ε₁ is negative for one polarisation and positive for another, and that is the widest of several such stretches. But to count as hyperbolic it has to be larger in size than ε₂ in both, and no such range is 0.05 eV wide. Within that stretch it comes nearest at 1.63 eV, where ε is −1.7 + 23i across c and 1.5 + 16i along c."]}, "run_times": {"this_property": ["r²SCAN single point with independent-particle optics (6 atoms, 588 k-points, 147-point k-mesh for the optics, 104 bands, k·p interpolation between the k-points): 46 s on 4 vCPUs (AMD EPYC)."]}}